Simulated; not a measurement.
{"material": "Ag(001) on MoN(0001) (δ-MoN structure)", "family": "metal films on conducting carbides and nitrides", "design": {"metal": "Ag(001)", "substrate": "MoN(0001)"}, "interface": "Ag(001) on MoN(0001) (δ-MoN structure)", "metal_structure": "fcc", "model": "A clean film on a clean face, at 0 K. It is strained to a common cell with at least six of its atoms to a layer, and never to a smaller one or a multiple of that, even where the two lattices match, so it usually meets the face at many different sites. The work of adhesion is the work to part them, or twice the metal's surface energy if that is less. The contact angle follows from it by the Young–Dupré equation.", "method": "r²SCAN+rVV10 with PAW at 450 eV, in the DFT code. The learned potential PET-MAD searched for the face's reconstruction and the film's placing, and DFT relaxed the lowest that it found, with the ceramic's lower half held and the film's outer layers rigid. There is no dipole correction. Each material's crystal and surface energy, and an insulator's band edges, were calculated once beforehand, and aren't among this design's timed runs.", "check_against_measurements": {"summary": "The work of adhesion was compared with published wetting, mostly read at second hand (Samsonov 1980, Xiao 1996, Nicholas 1998, Frage 2002, and others). Nearly all is of liquid drops, whose works were divided by 0.78, the median ratio of the liquids' measured tensions to the calculated surface energies. Only six pairs on these crystals were scored, too few for a verdict. Changes between Ag, Cu, Co and Ni on TiN were 0.89 J/m² off, against 1.68 for predicting none. The one change of substrate was 2.7 J/m² off, against a single doubtful angle for Co on ZrN, so the least change is supported only for a change of metal. On TiN and TiC, Ag, Cu, Co and Sn came out 0.5 to 1.2 J/m² too high. Pairs that reacted in the laboratory or were disputed were left out, though some are allowed here, such as Co on TiC. The angle was not scored, and the height is unchecked. Those six are all on the rock salt structure. Two that were found later, Cu on Mo₂C and Ag on Ti₂SnC, were missed by 0.1 and 0.2 J/m². The second was calculated to wet fully, so its value is just twice silver's surface energy. The other structures are unchecked, as are films of Sb, Bi and compounds.", "properties": {"work of adhesion": {"bar": "missed, with an error in a change of 1.30 J/m² where at most 0.45 was allowed, on 4 independent changes where 8 were needed", "least_change_taken_as_resolved": "1.5 J/m²"}}}, "work_of_adhesion_J_per_m2": 1.82, "work_to_part_J_per_m2": 1.82, "work_to_part_before_sides_relax_J_per_m2": 2.0, "work_to_part_by_PET_MAD_J_per_m2": 1.4, "given_back_as_sides_relax_J_per_m2": {"film": 0.1, "ceramic": 0.08}, "contact_angle_degrees": 66, "metal_surface_energy_J_per_m2": 1.29, "ceramic_surface_energy_mean_of_both_faces_J_per_m2": 2.77, "first_layer_above_highest_ceramic_atom_angstrom": 1.66, "first_layer_to_nearest_ceramic_atom": {"Ag–N": {"least_angstrom": 2.12, "mean_angstrom": 2.41, "film_atoms": 10, "film_atoms_near_the_least": 7, "near_means_within_angstrom": 0.35}, "Ag–Mo": {"least_angstrom": 2.88, "mean_angstrom": 3.09, "film_atoms": 10, "film_atoms_near_the_least": 8, "near_means_within_angstrom": 0.35}}, "in_the_top_angstrom_of_a_cell_of_the_bare_face": "2 N", "area_angstrom2": 85.1, "film_principal_strains": [0.032, -0.0069], "angle_as_laid_between_film_shortest_in_plane_bond_and_face_shortest_repeat_degrees": 0.0, "k_mesh": [5, 2, 1], "crystals": ["MoN is indexed in P63mc, with a = 5.723 Å, c = 5.630 Å, as DFT relaxed it. It started from the Crystallography Open Database's entry 1532798, which PET-MAD relaxed first."], "structure_relaxed_by_PET_MAD": {"cell_angstrom": [[5.723, 0.0, 0.0], [-2.862, 14.87, 0.0], [0.0, 0.0, 29.615]], "elements": ["N", "N", "N", "N", "N", "N", "N", "N", "N", "Mo", "Mo", "Mo", "Mo", "Mo", "Mo", "Mo", "Mo", "Mo", "Mo", "Mo", "Mo", "N", "N", "N", "N", "N", "N", "N", "N", "N", "N", "N", "N", "Mo", "Mo", "Mo", "Mo", "Mo", "Mo", "Mo", "Mo", "Mo", "Mo", "Mo", "Mo", "N", "N", "N", "N", "N", "N", "N", "N", "N", "N", "N", "N", "Mo", "Mo", "Mo", "Mo", "Mo", "Mo", "Mo", "Mo", "Mo", "Mo", "Mo", "Mo", "N", "N", "N", "N", "N", "N", "N", "N", "N", "N", "N", "N", "Mo", "Mo", "Mo", "Mo", "Mo", "Mo", "Mo", "Mo", "Mo", "Mo", "Mo", "Mo", "N", "N", "N", "Ag", "Ag", "Ag", "Ag", "Ag", "Ag", "Ag", "Ag", "Ag", "Ag", "Ag", "Ag", "Ag", "Ag", "Ag", "Ag", "Ag", "Ag", "Ag", "Ag", "Ag", "Ag", "Ag", "Ag", "Ag", "Ag", "Ag", "Ag", "Ag", "Ag", "Ag", "Ag", "Ag", "Ag", "Ag", "Ag", "Ag", "Ag", "Ag", "Ag"], "positions_angstrom": [[2.853, 3.297, 5.509], [-0.009, 8.253, 5.509], [2.853, 13.21, 5.509], [1.432, 0.835, 5.507], [4.294, 5.792, 5.507], [1.432, 10.748, 5.507], [1.422, 5.79, 5.5], [-1.439, 10.746, 5.5], [4.284, 0.833, 5.5], [5.722, -0.0, 6.669], [2.86, 4.956, 6.669], [-0.001, 9.913, 6.669], [4.248, 2.454, 6.607], [1.387, 7.411, 6.607], [-1.475, 12.368, 6.607], [1.474, 2.451, 6.612], [-1.388, 7.408, 6.612], [1.474, 12.365, 6.612], [2.859, 0.045, 6.61], [-0.003, 5.002, 6.61], [2.859, 9.958, 6.61], [0.003, 3.298, 7.914], [2.865, 8.255, 7.914], [0.003, 13.212, 7.914], [1.44, 0.82, 8.093], [4.302, 5.777, 8.093], [1.44, 10.734, 8.093], [4.271, 0.84, 8.061], [1.409, 5.797, 8.061], [-1.452, 10.754, 8.061], [2.863, 3.303, 8.106], [0.001, 8.26, 8.106], [2.863, 13.216, 8.106], [5.654, 0.058, 9.484], [2.792, 5.015, 9.484], [-0.07, 9.971, 9.484], [1.321, 2.517, 9.449], [4.182, 7.473, 9.449], [1.321, 12.43, 9.449], [0.048, 4.83, 9.457], [2.91, 9.787, 9.457], [0.048, 14.743, 9.457], [4.413, 2.506, 9.453], [1.551, 7.462, 9.453], [-1.311, 12.419, 9.453], [2.862, 1.652, 10.747], [-0.0, 6.609, 10.747], [2.862, 11.566, 10.747], [4.292, 4.131, 10.925], [1.43, 9.088, 10.925], [-1.432, 14.044, 10.925], [0.0, 1.651, 10.925], [2.862, 6.608, 10.925], [0.0, 11.565, 10.925], [1.432, 4.131, 10.925], [-1.43, 9.088, 10.925], [1.432, 14.044, 10.925], [-2.823, 14.787, 12.323], [2.902, 4.875, 12.326], [0.042, 9.825, 12.325], [4.186, 2.47, 12.294], [1.325, 7.424, 12.291], [-1.54, 12.384, 12.29], [1.526, 2.466, 12.308], [-1.331, 7.42, 12.307], [1.527, 12.378, 12.294], [2.813, 0.119, 12.268], [-0.048, 5.074, 12.272], [2.815, 10.032, 12.259], [-0.008, 3.312, 13.67], [2.862, 8.267, 13.645], [-0.012, 13.22, 13.656], [1.414, 0.83, 13.735], [4.278, 5.789, 13.741], [1.407, 10.748, 13.721], [4.308, 0.826, 13.687], [1.447, 5.788, 13.686], [-1.407, 10.742, 13.676], [2.813, 3.286, 16.104], [-0.057, 8.242, 16.135], [2.81, 13.19, 16.112], [5.712, 0.017, 15.074], [2.848, 4.993, 15.085], [-0.01, 9.944, 15.084], [1.4, 2.482, 15.041], [-1.463, 7.454, 15.039], [1.406, 12.408, 15.009], [0.007, 4.96, 15.064], [2.869, 9.916, 15.023], [2.869, -0.015, 15.049], [4.299, 2.472, 15.057], [1.443, 7.451, 15.049], [-1.425, 12.377, 15.046], [4.191, 0.784, 16.258], [1.337, 5.78, 16.25], [-1.544, 10.676, 16.252], [2.684, 12.235, 18.083], [2.825, 15.385, 18.015], [2.752, 18.268, 17.689], [2.654, 21.156, 17.933], [2.864, 24.295, 18.071], [5.61, 12.423, 17.731], [5.564, 15.298, 17.975], [-0.115, 18.272, 18.222], [-0.087, 21.263, 17.93], [-0.055, 24.14, 17.844], [1.334, 10.84, 20.035], [1.307, 13.807, 20.0], [1.358, 16.774, 20.048], [1.337, 19.767, 20.027], [1.34, 22.721, 19.977], [4.207, 10.838, 20.02], [4.191, 13.786, 19.981], [4.176, 16.778, 20.05], [4.15, 19.78, 20.03], [4.21, 22.713, 19.994], [2.764, 12.318, 22.077], [2.764, 15.292, 22.077], [2.764, 18.266, 22.077], [2.764, 21.24, 22.077], [2.764, 24.214, 22.077], [5.626, 12.318, 22.077], [5.626, 15.292, 22.077], [-0.098, 18.266, 22.077], [-0.098, 21.24, 22.077], [-0.098, 24.214, 22.077], [1.333, 10.831, 24.115], [1.333, 13.805, 24.115], [1.333, 16.779, 24.115], [1.333, 19.753, 24.115], [1.333, 22.727, 24.115], [4.195, 10.831, 24.115], [4.195, 13.805, 24.115], [4.195, 16.779, 24.115], [4.195, 19.753, 24.115], [4.195, 22.727, 24.115]]}, "structure_relaxed_by_DFT": {"cell_angstrom": [[5.723, 0.0, 0.0], [-2.862, 14.87, 0.0], [0.0, 0.0, 29.615]], "elements": ["N", "N", "N", "N", "N", "N", "N", "N", "N", "Mo", "Mo", "Mo", "Mo", "Mo", "Mo", "Mo", "Mo", "Mo", "Mo", "Mo", "Mo", "N", "N", "N", "N", "N", "N", "N", "N", "N", "N", "N", "N", "Mo", "Mo", "Mo", "Mo", "Mo", "Mo", "Mo", "Mo", "Mo", "Mo", "Mo", "Mo", "N", "N", "N", "N", "N", "N", "N", "N", "N", "N", "N", "N", "Mo", "Mo", "Mo", "Mo", "Mo", "Mo", "Mo", "Mo", "Mo", "Mo", "Mo", "Mo", "N", "N", "N", "N", "N", "N", "N", "N", "N", "N", "N", "N", "Mo", "Mo", "Mo", "Mo", "Mo", "Mo", "Mo", "Mo", "Mo", "Mo", "Mo", "Mo", "N", "N", "N", "Ag", "Ag", "Ag", "Ag", "Ag", "Ag", "Ag", "Ag", "Ag", "Ag", "Ag", "Ag", "Ag", "Ag", "Ag", "Ag", "Ag", "Ag", "Ag", "Ag", "Ag", "Ag", "Ag", "Ag", "Ag", "Ag", "Ag", "Ag", "Ag", "Ag", "Ag", "Ag", "Ag", "Ag", "Ag", "Ag", "Ag", "Ag", "Ag", "Ag"], "positions_angstrom": [[2.853, 3.297, 5.509], [-0.009, 8.253, 5.509], [2.853, 13.21, 5.509], [1.432, 0.835, 5.507], [4.294, 5.792, 5.507], [1.432, 10.748, 5.507], [1.422, 5.79, 5.5], [-1.439, 10.746, 5.5], [4.284, 0.833, 5.5], [5.722, -0.0, 6.669], [2.86, 4.956, 6.669], [-0.001, 9.913, 6.669], [4.248, 2.454, 6.607], [1.387, 7.411, 6.607], [-1.475, 12.368, 6.607], [1.474, 2.451, 6.612], [-1.388, 7.408, 6.612], [1.474, 12.365, 6.612], [2.859, 0.045, 6.61], [-0.003, 5.002, 6.61], [2.859, 9.958, 6.61], [0.003, 3.298, 7.914], [2.865, 8.255, 7.914], [0.003, 13.212, 7.914], [1.44, 0.82, 8.093], [4.302, 5.777, 8.093], [1.44, 10.734, 8.093], [4.271, 0.84, 8.061], [1.409, 5.797, 8.061], [-1.452, 10.754, 8.061], [2.863, 3.303, 8.106], [0.001, 8.26, 8.106], [2.863, 13.216, 8.106], [5.654, 0.058, 9.484], [2.792, 5.015, 9.484], [-0.07, 9.971, 9.484], [1.321, 2.517, 9.449], [4.182, 7.473, 9.449], [1.321, 12.43, 9.449], [0.048, 4.83, 9.457], [2.91, 9.787, 9.457], [0.048, 14.743, 9.457], [4.413, 2.506, 9.453], [1.551, 7.462, 9.453], [-1.311, 12.419, 9.453], [2.862, 1.652, 10.747], [0.0, 6.609, 10.747], [2.862, 11.566, 10.747], [4.292, 4.131, 10.925], [1.43, 9.088, 10.925], [-1.432, 14.044, 10.925], [0.0, 1.651, 10.925], [2.862, 6.608, 10.925], [0.0, 11.565, 10.925], [1.432, 4.131, 10.925], [-1.43, 9.088, 10.925], [1.432, 14.044, 10.925], [-2.839, 14.827, 12.282], [2.882, 4.916, 12.287], [0.02, 9.86, 12.289], [4.212, 2.417, 12.268], [1.35, 7.373, 12.264], [-1.515, 12.334, 12.264], [1.494, 2.444, 12.279], [-1.371, 7.397, 12.28], [1.496, 12.356, 12.27], [2.836, 0.125, 12.276], [-0.027, 5.081, 12.284], [2.842, 10.038, 12.274], [-0.009, 3.321, 13.693], [2.862, 8.28, 13.678], [-0.005, 13.226, 13.67], [1.412, 0.844, 13.752], [4.269, 5.812, 13.764], [1.407, 10.764, 13.737], [4.294, 0.826, 13.705], [1.432, 5.794, 13.712], [-1.417, 10.747, 13.7], [2.845, 3.321, 16.061], [-0.024, 8.28, 16.104], [2.844, 13.23, 16.087], [5.707, 0.037, 15.061], [2.837, 5.015, 15.074], [-0.01, 9.97, 15.07], [1.401, 2.502, 15.03], [-1.46, 7.47, 15.052], [1.416, 12.424, 15.016], [0.013, 4.984, 15.067], [2.881, 9.943, 15.037], [2.878, -0.003, 15.048], [4.279, 2.469, 15.036], [1.419, 7.458, 15.025], [-1.436, 12.391, 15.029], [4.243, 0.823, 16.249], [1.388, 5.822, 16.247], [-1.494, 10.734, 16.256], [2.716, 12.223, 18.037], [2.849, 15.386, 17.993], [2.782, 18.251, 17.62], [2.711, 21.161, 17.915], [2.851, 24.295, 18.056], [5.65, 12.419, 17.7], [5.594, 15.299, 17.946], [-0.09, 18.287, 18.18], [-0.01, 21.305, 17.847], [-0.065, 24.152, 17.838], [1.346, 10.844, 19.97], [1.332, 13.809, 19.931], [1.37, 16.78, 19.975], [1.365, 19.773, 19.957], [1.355, 22.725, 19.924], [4.218, 10.845, 19.955], [4.215, 13.787, 19.915], [4.188, 16.798, 19.981], [4.183, 19.791, 19.957], [4.23, 22.705, 19.923], [2.777, 12.324, 21.969], [2.777, 15.298, 21.969], [2.777, 18.272, 21.969], [2.777, 21.246, 21.969], [2.777, 24.22, 21.969], [5.639, 12.324, 21.969], [5.639, 15.298, 21.969], [-0.085, 18.272, 21.969], [-0.085, 21.246, 21.969], [-0.085, 24.22, 21.969], [1.346, 10.838, 24.006], [1.346, 13.811, 24.006], [1.346, 16.785, 24.006], [1.346, 19.759, 24.006], [1.346, 22.733, 24.006], [4.208, 10.838, 24.006], [4.208, 13.811, 24.006], [4.208, 16.785, 24.006], [4.208, 19.759, 24.006], [4.208, 22.733, 24.006]]}, "run_times": ["search of a film's placings with PET-MAD (136 atoms): 67 s on 16 vCPUs (Intel Xeon).", "r²SCAN+rVV10 relaxation of a slab, 5 runs (40 to 136 atoms): 71 to 581 s each on 16 vCPUs (AMD EPYC, Intel Xeon)."]}